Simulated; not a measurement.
{"formula": "Sr2BiFeO6", "space_group": "P2_1/c", "property": "phonon spectrum", "method": {"name": "harmonic phonons by finite displacements in r²SCAN+U", "program": "The DFT code for the forces and phonopy 4.13 for the interpolation, with our own scripts for the force constants and sums", "known_error": "In our tests of r²SCAN on magnetic insulators, mostly with a U, the highest optical frequency at Γ, without any longitudinal shift, was typically 1% from the measured one and at worst 35% (17 crystals), and the entropy, which lacks the spins' part, up to 22% too low (4)."}, "notes": ["The force constants are from frozen waves at 8 distinct wavevectors, on a superlattice that is at least 11 Å across.", "The LO–TO splitting is from Born charges and ε∞ found by perturbation theory with PBEsol+U, on the crystal as relaxed in PBEsol+U, with a U of 3.5 eV on Fe, so the longitudinal modes and the highest frequency are less sure than the rest.", "The sums over the modes are given whether or not the crystal survives to each temperature, and leave out anharmonicity, thermal expansion and the spins' part.", "An instability between the calculated wavevectors could be missed, as could a weak one to a uniform strain.", "The Debye temperature is that of a Debye spectrum with the same mean frequency, and can lie far from the usual one, which rests on the sound waves.", "The dispersion's lines are in the reciprocal axes of the conventional cell, and run from Γ up to the wave that doubles the primitive cell. A point with * is interpolated, which is least sure for the lowest branches, and can make a real mode imaginary. At ζ = 0 the longitudinal modes have their shift for that direction.", "Wavevectors q are in the reciprocal axes of the conventional cell.", "The vibrations are calculated without spin–orbit coupling, which can shift them with such heavy atoms.", "The remaining notes are on the crystal's structure and ground state.", "In our tests on oxides, the gap in r²SCAN with a U missed measured ones by 0.5 eV on average, and was about as often too wide as too narrow.", "r²SCAN+U can choose the wrong magnetic order, or give one to a crystal that really has none."], "values": {"has_imaginary_modes": false, "highest_frequency_cm-1": 663, "optical_frequencies_at_gamma_cm-1": [86, 91, 94, 107, 113, 116, 125, 128, 129, 132, 134, 138, 138, 145, 149, 150, 161, 171, 203, 212, 214, 218, 218, 221, 227, 251, 253, 255, 257, 261, 262, 269, 292, 295, 297, 303, 311, 314, 338, 358, 359, 373, 379, 404, 420, 460, 460, 464, 521, 524, 530, 535, 539, 543, 586, 632, 663], "frequencies_at_zone_boundary_cm-1": {"q = (1/2, 0, 0)": [61, 73, 75, 83, 92, 93, 101, 104, 109, 113, 115, 126, 141, 150, 158, 159, 163, 171, 173, 174, 180, 186, 190, 196, 214, 223, 230, 231, 237, 240, 250, 255, 273, 280, 284, 286, 298, 302, 304, 307, 337, 338, 347, 349, 409, 412, 423, 423, 493, 493, 499, 499, 506, 507, 511, 511, 614, 614, 653, 654], "q = (0, 0, 1/2)": [63, 63, 63, 63, 106, 106, 111, 111, 112, 112, 120, 120, 130, 130, 147, 147, 158, 158, 165, 165, 173, 173, 211, 211, 224, 224, 226, 226, 249, 249, 252, 252, 271, 271, 281, 281, 300, 300, 304, 304, 348, 348, 372, 372, 391, 391, 407, 407, 459, 459, 496, 496, 523, 523, 539, 539, 606, 606, 649, 649], "q = (0, 1/2, 1/2)": [68, 68, 82, 82, 86, 86, 104, 104, 104, 104, 125, 125, 149, 149, 167, 167, 174, 174, 175, 175, 189, 189, 208, 208, 229, 229, 230, 230, 233, 233, 248, 248, 269, 269, 277, 277, 317, 317, 320, 320, 341, 341, 346, 346, 394, 394, 408, 408, 503, 503, 504, 504, 509, 509, 511, 511, 612, 612, 653, 653], "q = (1/2, 1/2, 1/2)": [69, 69, 88, 88, 92, 92, 106, 106, 111, 111, 126, 126, 128, 128, 134, 134, 138, 138, 185, 185, 204, 204, 210, 210, 228, 228, 233, 233, 250, 250, 264, 264, 271, 271, 301, 301, 306, 306, 316, 316, 338, 338, 349, 349, 404, 404, 422, 422, 468, 468, 522, 522, 531, 531, 536, 536, 588, 588, 662, 662], "q = (1/2, 0, 1/2)": [69, 69, 79, 79, 97, 97, 100, 100, 112, 112, 127, 127, 136, 136, 150, 150, 166, 166, 169, 169, 179, 179, 195, 195, 225, 225, 228, 228, 249, 249, 257, 257, 270, 270, 288, 288, 298, 298, 318, 318, 337, 337, 347, 347, 410, 410, 422, 422, 488, 488, 494, 494, 499, 499, 535, 535, 609, 609, 656, 656], "q = (0, 1/2, 0)": [75, 75, 84, 84, 96, 96, 101, 101, 106, 106, 128, 128, 134, 134, 157, 157, 162, 162, 182, 182, 186, 186, 208, 208, 223, 223, 231, 231, 254, 254, 260, 260, 268, 268, 285, 285, 292, 292, 322, 322, 344, 344, 359, 359, 385, 385, 415, 415, 485, 485, 503, 503, 512, 512, 535, 535, 607, 607, 655, 655], "q = (1/2, 1/2, 0)": [80, 80, 90, 90, 93, 93, 97, 97, 103, 103, 116, 116, 136, 136, 138, 138, 171, 171, 185, 185, 187, 187, 208, 208, 228, 228, 239, 239, 258, 258, 261, 261, 284, 284, 294, 294, 298, 298, 308, 308, 336, 336, 345, 345, 413, 413, 417, 417, 495, 495, 496, 496, 526, 526, 529, 529, 597, 597, 660, 660]}, "dispersion_cm-1": {"(ζ, 0, 0)": {"ζ = 0": [0, 0, 0, 86, 92, 94, 107, 113, 116, 125, 128, 129, 132, 134, 138, 140, 145, 149, 154, 161, 171, 203, 211, 214, 218, 221, 227, 239, 253, 255, 257, 261, 262, 269, 271, 292, 295, 297, 311, 312, 338, 358, 359, 373, 379, 393, 404, 420, 460, 460, 464, 521, 524, 530, 535, 540, 586, 608, 632, 663], "ζ = 1/4*": [48, 55, 79, 80, 95, 97, 104, 104, 117, 117, 126, 127, 132, 136, 143, 146, 150, 152, 164, 166, 171, 200, 201, 209, 212, 228, 236, 240, 246, 249, 254, 256, 266, 270, 281, 282, 292, 304, 311, 312, 328, 341, 358, 364, 394, 410, 412, 415, 472, 472, 478, 515, 516, 517, 523, 533, 603, 611, 644, 659], "ζ = 1/2": [61, 73, 75, 83, 92, 93, 101, 104, 109, 113, 115, 126, 141, 150, 158, 159, 163, 171, 173, 174, 180, 186, 190, 196, 214, 223, 230, 231, 237, 240, 250, 255, 273, 280, 284, 286, 298, 302, 304, 307, 337, 338, 347, 349, 409, 412, 423, 423, 493, 493, 499, 499, 506, 507, 511, 511, 614, 614, 653, 654]}, "(0, ζ, 0)": {"ζ = 0": [0, 0, 0, 87, 91, 94, 107, 113, 116, 125, 129, 132, 132, 134, 138, 138, 149, 150, 151, 161, 171, 207, 212, 214, 218, 221, 227, 231, 251, 255, 257, 261, 262, 269, 292, 295, 297, 303, 311, 314, 338, 351, 358, 366, 373, 379, 404, 425, 460, 460, 464, 521, 530, 535, 539, 543, 586, 606, 632, 663], "ζ = 1/4*": [43, 49, 73, 88, 89, 100, 103, 106, 112, 122, 126, 130, 131, 136, 136, 147, 155, 158, 165, 171, 173, 199, 210, 211, 219, 230, 235, 237, 249, 250, 256, 259, 264, 272, 285, 292, 292, 300, 310, 323, 342, 342, 364, 370, 372, 378, 411, 420, 468, 473, 478, 509, 527, 531, 535, 538, 595, 608, 641, 662], "ζ = 1/2": [75, 75, 84, 84, 96, 96, 101, 101, 106, 106, 128, 128, 134, 134, 157, 157, 162, 162, 182, 182, 186, 186, 208, 208, 223, 223, 231, 231, 254, 254, 260, 260, 268, 268, 285, 285, 292, 292, 322, 322, 344, 344, 359, 359, 385, 385, 415, 415, 485, 485, 503, 503, 512, 512, 535, 535, 607, 607, 655, 655]}, "(0, 0, ζ)": {"ζ = 0": [0, 0, 0, 86, 91, 94, 107, 113, 116, 125, 128, 129, 132, 134, 138, 145, 147, 149, 151, 161, 171, 203, 211, 214, 218, 219, 227, 241, 253, 255, 257, 257, 261, 269, 275, 292, 295, 301, 311, 314, 338, 358, 359, 373, 376, 379, 404, 420, 460, 460, 464, 521, 524, 530, 535, 543, 586, 601, 632, 663], "ζ = 1/4*": [34, 35, 59, 82, 82, 102, 107, 112, 113, 124, 125, 128, 134, 138, 141, 149, 149, 150, 153, 162, 170, 201, 202, 215, 217, 220, 226, 239, 251, 254, 254, 255, 264, 272, 276, 288, 298, 299, 307, 310, 340, 355, 363, 376, 380, 388, 401, 417, 460, 460, 473, 519, 522, 524, 536, 542, 596, 605, 637, 660], "ζ = 1/2": [63, 63, 63, 63, 106, 106, 111, 111, 112, 112, 120, 120, 130, 130, 147, 147, 158, 158, 165, 165, 173, 173, 211, 211, 224, 224, 226, 226, 249, 249, 252, 252, 271, 271, 281, 281, 300, 300, 304, 304, 348, 348, 372, 372, 391, 391, 407, 407, 459, 459, 496, 496, 523, 523, 539, 539, 606, 606, 649, 649]}}, "density_of_states": {"bin_width_cm-1": 40, "percent_of_modes": [0, 4, 13, 11, 8, 10, 10, 9, 7, 3, 5, 2, 6, 5, 1, 3, 3]}, "mean_frequency_cm-1": 284, "mean_frequency_by_element_cm-1": {"Sr": 131, "Bi": 165, "Fe": 239, "O": 362}, "debye_temperature_of_the_mean_frequency_K": 545, "widest_gap_cm-1": 43, "branch_groups": [{"branches": 48, "range_cm-1": [0, 425], "kinetic_energy_percent": {"O": 51, "Sr": 25, "Fe": 12, "Bi": 12}}, {"branches": 8, "range_cm-1": [459, 543], "kinetic_energy_percent": {"O": 98}}, {"branches": 2, "range_cm-1": [586, 614], "kinetic_energy_percent": {"O": 96}}, {"branches": 2, "range_cm-1": [632, 663], "kinetic_energy_percent": {"O": 98}}], "zero_point_energy_meV_per_atom": 52.8, "vibrational_free_energy_meV_per_atom": {"50 K": 53, "100 K": 51, "200 K": 39, "298 K": 18, "600 K": -83, "1000 K": -275}, "vibrational_entropy_J_per_K_mol_atoms": {"50 K": 1.7, "100 K": 6.5, "200 K": 16.1, "298 K": 23.8, "600 K": 39.6, "1000 K": 52.0}, "isochoric_heat_capacity_J_per_K_mol_atoms": {"50 K": 4.0, "100 K": 10.2, "200 K": 17.6, "298 K": 20.8, "600 K": 23.7, "1000 K": 24.5}, "isochoric_specific_heat_at_298_K_J_per_g_K": 0.389, "mean_on_site_force_constant_N_per_m": {"Sr": 107, "Bi": 467, "Fe": 209, "O": 145}, "rms_displacement_along_one_axis_at_298_K_Å": {"Sr": 0.086, "Bi": 0.056, "Fe": 0.065, "O": 0.092}, "rms_displacement_along_one_axis_at_0_K_Å": {"Sr": 0.041, "Bi": 0.026, "Fe": 0.038, "O": 0.061}, "rms_displacement_by_axis_at_298_K_Å": {"Sr": {"a": 0.085, "b": 0.089, "c": 0.085}, "Bi": {"a": 0.055, "b": 0.056, "c": 0.056}, "Fe": {"a": 0.065, "b": 0.065, "c": 0.064}, "O": {"a": 0.089, "b": 0.095, "c": 0.091}}}, "structure": {"cell": {"a": 5.726, "b": 5.735, "c": 9.886, "beta": 125.24}, "sites": [["Sr", "4e", 0.2567, 0.0287, 0.7507], ["Bi", "2a", 0, 0, 0], ["Fe", "2d", 0.5, 0, 0.5], ["O", "4e", 0.1898, 0.013, 0.2559], ["O", "4e", 0.2571, 0.7122, 0.0349], ["O", "4e", 0.3237, 0.2223, 0.0354]], "relaxed_in": "r²SCAN+U (U = 2.5 eV on Fe)", "starting_structure": "a calculated one from the Alexandria database"}, "ground_state": {"method": "r²SCAN+U", "program": "dft", "energy_above_hull_meV_per_atom": 0, "magnetic_order": "antiferromagnetic"}, "notes_on_the_results": {"notes": ["The optical frequencies at Γ are without the shift of the longitudinal modes, which takes none above the highest.", "The zone's boundary is listed only where a wave doubles the cell. The softest mode there has 47% of its kinetic energy on Sr, 34% on Bi and 20% on O. O moves furthest.", "The forces are those of its calculated antiferromagnetic order at 0 K."]}, "run_times": {"this_property": ["r²SCAN+U single point, 145 runs (spin-polarised): from 20 s (20 atoms, 96 k-points) to 85 s (40 atoms, 48 k-points) on 16 vCPUs (AMD EPYC), summing to 2.2 h.", "PBEsol+U single point (20 atoms, 36 k-points, spin-polarised): 18 s on 4 vCPUs (AMD EPYC).", "PBEsol+U single point, 2 runs (20 atoms, spin-polarised): 20 s (150 k-points) and 30 s (192 k-points) on 16 vCPUs (AMD EPYC).", "PBEsol+U relaxation (20 atoms, 72 k-points, spin-polarised, 5 steps): 18 s on 16 vCPUs (AMD EPYC).", "PBEsol+U single point with band energies, 3 runs (20 atoms, 150 k-points, spin-polarised): from 22 s (bands at 15 k-points) to 45 s (bands at 260 k-points) on 16 vCPUs (AMD EPYC), summing to 90 s.", "PBEsol+U DFPT permittivity and Born charges with their ground state (20 atoms, 150 k-points, further k-points of its own for the field's response, spin-polarised): 4.2 min on 16 vCPUs (AMD EPYC).", "phonopy, phonon spectrum and thermal properties from given force constants (20 atoms): 6 s on 4 vCPUs (AMD EPYC).", "phonopy, phonon density of states from given force constants (20 atoms): 3 s on 4 vCPUs (AMD EPYC).", "phonopy, phonon dispersion from given force constants (20 atoms): 2 s on 4 vCPUs (AMD EPYC).", "Together these used 37 vCPU-hours."]}}